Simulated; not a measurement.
{"formula": "YGeS", "space_group": "I4/mmm", "property": "plasma frequency and Fermi velocity", "method": {"name": "r²SCAN", "program": "The DFT code and BoltzTraP2 26.3.1", "known_error": "In our tests on 28 metals, its plasma frequencies missed the measured ones by 13% in the median and were mostly too high, most of all in the magnets Fe and FeSn, at 1.7 and 2.6 times the measured."}, "notes": ["BoltzTraP2 interpolated the bands from 2511 irreducible k-points. The sums over the Fermi surface are at 300 K, without spin–orbit coupling. The plasma frequency is Drude's, unscreened. All electrons are taken to have one mean free path λ, which isn't calculated. Correlations that make electrons heavier are left out."], "structure": {"cell": {"a": 3.768, "c": 17.713}, "sites": [["Y", "4e", 0, 0, 0.1487], ["Ge", "4c", 0, 0.5, 0], ["S", "4e", 0, 0, 0.3112]], "relaxed_in": "r²SCAN", "starting_structure": "a calculated one from the Alexandria database"}, "values": {"plasma_frequency_eV": 5.46, "rms_fermi_velocity_1e5_m_per_s": 8.78, "resistivity_times_mean_free_path_1e-16_ohm_m2": 17.2, "lowest_plasma_frequency_eV": 1.15, "highest_plasma_frequency_eV": 6.64, "resistivity_times_mean_free_path_along_best_axis_1e-16_ohm_m2": 11.9, "resistivity_times_mean_free_path_along_worst_axis_1e-16_ohm_m2": 175}, "ground_state": {"method": "r²SCAN", "program": "dft", "energy_above_hull_meV_per_atom": 74, "magnetic_order": "none"}, "notes_on_the_results": {"notes": ["The plasma frequency is 6.64 eV in the ab plane and 1.15 along c, with a root mean square of 5.46. On their own k-mesh, these sums have 0.31 states per eV and atom at the Fermi level.", "The resistivity times λ is 11.9 × 10⁻¹⁶ Ω m² in the ab plane and 175 along c, with a harmonic mean of 17.2."]}, "run_times": {"this_property": ["r²SCAN single point with band energies, 2 runs (6 atoms, 512 k-points): 23 s (bands at 65 k-points) and 23 s (bands at 180 k-points) on 4 vCPUs (Intel Xeon).", "r²SCAN single point with band energies, 7 runs (6 atoms, 512 k-points): from 9 s (bands at 387 k-points) to 22 s (bands at 320 k-points) on 16 vCPUs, summing to 94 s.", "BoltzTraP2, band interpolation and Boltzmann transport, 5 runs (6 atoms, 4 bands): from 7 s (65 irreducible k-points) to 42 s (2,511 irreducible k-points) on 4 vCPUs (Intel Xeon), summing to 80 s.", "Together these used 33 vCPU-minutes."]}}